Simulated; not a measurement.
{"formula": "YPdPtIn", "space_group": "P-3m1", "property": "orbital make-up of the electronic states", "method": {"name": "r²SCAN, with Löwdin's projections of the states", "program": "our DFT code", "known_error": "In our tests on 61 crystals, our DFT code and VASP agreed within 0.05 eV on a centre and 1 point on a share nine times in ten, but another choice of orbitals often changes a share by 10 to 60% of itself, and typically moves a centre by 0.1 eV, or by 0.3 for an early metal's d and 0.7 for a metal's p."}, "notes": ["Our DFT code projects the states on free atoms' orbitals, made orthogonal by Löwdin's method, and our own script averages over energy, so counts and shares are approximate.", "A shell's centre is the mean energy of the middle 80% of its filled states, over all its element's atoms, and its marks are the means around their 10% and 90% points. Its count includes its share of the bonds, so a formally empty shell has one too.", "Energies are from the Fermi level, and states are counted down to −12 eV, or −17 for Y 4d, In 5s and In 5p. A shell may have gaps between its marks, so its centre is a mean and needn't be a level. Weight in a distant band can pull a mark far out, and the centre too.", "Densities of states are of both spins, and are converged to about 5%, except beside narrow peaks and in dips. Those at the Fermi level are averaged over about 0.1 eV, so beside a steep edge they take in its tail.", "The rest of the states lies in shells that aren't named, such as most elements' outer s, or in no orbital, as between the atoms. Most metals' empty p shells aren't projected on, so their neighbours' counts and shares take in part of that weight.", "The d shell of Y is wide enough to take in part of the neighbours' states, so its weight in the filled states and at the Fermi level can be too high.", "These states are calculated without spin–orbit coupling, which would split In 5p and Pt 5d."], "values": {"filled_shells": {"Y 4d": {"electrons_per_atom": 1.9, "centre_eV": -2.67, "lower_mark_eV": -5.8, "upper_mark_eV": -0.3}, "Pd 4d": {"electrons_per_atom": 9.3, "centre_eV": -3.12, "lower_mark_eV": -4.3, "upper_mark_eV": -1.8}, "Pt 5d": {"electrons_per_atom": 9.0, "centre_eV": -3.27, "lower_mark_eV": -4.7, "upper_mark_eV": -1.8}, "In 5s": {"electrons_per_atom": 1.2, "centre_eV": -6.11, "lower_mark_eV": -7.9, "upper_mark_eV": -1.4}, "In 5p": {"electrons_per_atom": 2.1, "centre_eV": -3.11, "lower_mark_eV": -5.6, "upper_mark_eV": -0.4}}, "states_at_the_fermi_level_per_eV_per_atom": 0.55, "mean_states_per_eV_per_atom_in_ranges_from_the_fermi_level": {"−1.5 to 0 eV": 0.43, "−0.3 to 0 eV": 0.49, "0 to 0.3 eV": 0.55, "0 to 1.5 eV": 0.47}, "shares_at_the_fermi_level_percent": {"In 5p": 35, "Y 4d": 30, "Pd 4d": 9, "Pt 5d": 9, "In 5s": 2, "the rest": 15}, "states_at_the_fermi_level_per_eV_per_atom_of_its_element": {"Y 4d": 0.67, "Pd 4d": 0.2, "Pt 5d": 0.19, "In 5s": 0.048, "In 5p": 0.79}}, "structure": {"cell": {"a": 4.558, "c": 8.99}, "sites": [["Y", "2d", "1/3", "2/3", 0.2447], ["Pd", "2d", "1/3", "2/3", 0.5835], ["Pt", "2d", "1/3", "2/3", 0.9061], ["In", "1a", 0, 0, 0], ["In", "1b", 0, 0, 0.5]], "relaxed_in": "r²SCAN", "starting_structure": "a calculated one from the Open Quantum Materials Database"}, "ground_state": {"method": "r²SCAN", "program": "our DFT code", "energy_above_hull_meV_per_atom": 7, "magnetic_order": "none"}, "notes_on_the_results": {"notes": ["Within 1.5 eV of the Fermi level the density of states, per eV and atom and averaged over about 0.1 eV, is highest (0.79) at the lower end of that range. Within 1.5 eV of the Fermi level it is lowest (0.25) at +0.75 eV.", "The remaining notes are on the crystal's structure and ground state.", "The crystal lies 7 meV per atom above another structure of this formula, one from OQMD in space group P6_3mc."]}, "run_times": {"this_property": ["Our DFT code, r²SCAN single point with density of states (8 atoms, 324 k-points, 2,312-point k-mesh for the density of states): 16 s on 16 vCPUs (AMD EPYC)."]}}